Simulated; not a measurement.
{"formula": "SrLaCuSeS2", "space_group": "Cmcm", "property": "orbital make-up of the electronic states", "method": {"name": "r²SCAN+rVV10, with Löwdin's projections of the states", "program": "our DFT code", "known_error": "In our tests on 61 crystals, our DFT code and VASP agreed within 0.05 eV on a centre and 1 point on a share nine times in ten, but another choice of orbitals often changes a share by 10 to 60% of itself, and typically moves a centre by 0.1 eV, or by 0.3 for an early metal's d and 0.7 for a metal's p."}, "notes": ["Our DFT code projects the states on free atoms' orbitals, made orthogonal by Löwdin's method, and our own script averages over energy, so counts and shares are approximate.", "A shell's centre is the mean energy of the middle 80% of its filled states, over all its element's atoms, and its marks are the means around their 10% and 90% points. Its count includes its share of the bonds, so a formally empty shell has one too.", "Energies are from the valence-band top, and states are counted down to −12 eV, or −17 for La 5d, Se 4p and S 3p. A shell may have gaps between its marks, so its centre is a mean and needn't be a level. Weight in a distant band can pull a mark far out, and the centre too.", "The shares of the highest filled and the lowest empty state are means over any states that are degenerate with them. Those within 0.3 eV can differ, since a flatter band nearby can outweigh that state.", "The rest of the states lies in shells that aren't named, such as most elements' outer s, or in no orbital, as between the atoms. Most metals' empty p shells aren't projected on, so their neighbours' counts and shares take in part of that weight.", "The empty d shell of Sr is projected on for the shares, and not for the counts.", "The d shells of Sr and La are wide enough to take in part of the neighbours' states, so their weight in the filled states can be too high.", "The f shell of La is empty in the free atom, so its count is mixed in from other states, and its weight in the filled states depends much on the projection.", "These states are calculated without spin–orbit coupling, which would split Se 4p.", "The remaining notes are on the crystal's structure and ground state.", "r²SCAN+rVV10 puts Cu's and Ag's filled d levels too high, so such a compound's gap is typically 0.6 to 1.1 eV too narrow, and can close."], "structure": {"cell": {"a": 4.081, "b": 13.135, "c": 11.086}, "sites": [["Sr", "4c", 0, 0.2392, 0.25], ["La", "4a", 0, 0, 0], ["Cu", "4c", 0, 0.5286, 0.25], ["Se", "4c", 0, 0.9163, 0.25], ["S", "8f", 0, 0.3635, 0.5847]], "relaxed_in": "r²SCAN+rVV10", "starting_structure": "a calculated one from the Open Quantum Materials Database"}, "values": {"filled_shells": {"La 5d": {"electrons_per_atom": 1.9, "centre_eV": null, "lower_mark_eV": null, "upper_mark_eV": -0.8}, "La 4f": {"electrons_per_atom": 0.2, "centre_eV": -1.48, "lower_mark_eV": -3.7, "upper_mark_eV": -0.3}, "Cu 3d": {"electrons_per_atom": 9.7, "centre_eV": -1.67, "lower_mark_eV": -3.1, "upper_mark_eV": -0.5}, "Se 4p": {"electrons_per_atom": 5.0, "centre_eV": -2.63, "lower_mark_eV": -4.2, "upper_mark_eV": -0.5}, "S 3p": {"electrons_per_atom": 5.0, "centre_eV": -2.44, "lower_mark_eV": -3.8, "upper_mark_eV": -0.7}}, "shares_within_0.3_eV_of_the_valence_band_top_percent": {"Cu 3d": 43, "S 3p": 24, "Se 4p": 24, "La 4f": 3, "La 5d": 3, "Sr 4d": 2, "the rest": 2}, "shares_within_0.3_eV_of_the_conduction_band_bottom_percent": {"La 5d": 58, "Sr 4d": 25, "S 3p": 5, "Cu 3d": 4, "La 4f": 2, "Se 4p": 1, "the rest": 5}, "shares_of_the_highest_filled_state_percent": {"Cu 3d": 39, "Se 4p": 33, "S 3p": 21, "La 4f": 4, "Sr 4d": 2, "the rest": 1}, "shares_of_the_lowest_empty_state_percent": {"La 5d": 57, "Sr 4d": 27, "Cu 3d": 6, "S 3p": 4, "Se 4p": 2, "the rest": 4}}, "ground_state": {"method": "r²SCAN+rVV10", "program": "our DFT code", "energy_above_hull_meV_per_atom": 46, "magnetic_order": "none"}, "notes_on_the_results": {"notes": ["Part of La 5d lies far down, among the s bands, which pull its lower mark down to −11.8 eV, and can pull its centre too, which comes out at −3.56 eV, so neither is given as a value."]}, "run_times": {"this_property": ["Our DFT code, r²SCAN+rVV10 single point with density of states, 2 runs (12 atoms, 147 k-points, 980-point k-mesh for the density of states): 29 to 39 s each on 16 vCPUs (AMD EPYC).", "Of these, the runs added for the analysis of the shells (methods run: r²SCAN+rVV10) used 7.7 vCPU-minutes.", "Of these, the runs added for the analysis of the band edges (methods run: r²SCAN+rVV10) used 10 vCPU-minutes.", "A calculation may also rest on runs that weren't added for it."]}}